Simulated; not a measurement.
{"material": "amorphous SiO₂/largely crystalline HfO₂ with an oxide layer of W, at 3.6×10¹⁴ cations/cm²", "family": "thinner and thicker dipole layers between amorphous silica and largely crystalline hafnia", "design": {"dopant": "W", "codopant": null, "share": 50, "cations": 4}, "added_cations_1e14_per_cm2": {"W": 3.63}, "method": "Learned potentials made this structure. NEP89 quenched the two films, and PET-MAD relaxed them, and then, with every mass set to 25 u, melted the middle of the stack at 5000 K, held it at 3200 K for 4.5 ps, cooled it to 1400 K in 9 ps and then to 100 K, and relaxed it. r²SCAN at 500 eV (PAW, Γ point, dipole correction) then relaxed it for up to 12 steps, towards 0.12 eV/Å. Atoms tagged 0 stayed where the potentials put them, and those tagged 2 moved as one body. The undoped stacks' and crystalline oxides' values were calculated beforehand in the DFT code, with the same PAW files. A threshold shift is the vacuum step of a blank, which is the same stack with a layer of HfO₂, less this stack's. The blank's layer has as many cations as this one. What HSE06 adds to the blank is taken from a blank with eight. No cell was tested for whether bonds still join the silica to the hafnia.", "check_against_measurements": "At this dose the method failed its check. With La, Al and Y, mean shifts from the blank were 0.165 V off, where predicting no shift gives 0.166, though the three came out in the measured order. From the stack with no layer, which wasn't the check's zero, they were 0.05 V off. The measured values were interpolated or scaled from other doses, and the other elements and quantities are unchecked at this one. No measured shift was compared for W.", "limits": "There is no silicon channel, gate metal or fixed charge, and the layer was put at the interface by hand. The potentials have no explicit long-range electrostatics. PET-MAD's energies favour large dipoles more than r²SCAN's do, so it probably exaggerates differences between layers. The slab's free faces can set its gap. The melt's height is fixed by an assumed volume for each oxide, which the added thickness mostly repeats.", "note": "This is one small glass. Its step scatters from glass to glass by 0.6 to 1.2 V, depending on the layer, so only the mean of many is a prediction. A state's shares are as the DFT code divides it among the atoms, and another division would give other shares.", "zero_of_the_shifts": "The blank only adds HfO₂ to HfO₂, which should shift nothing, yet its vacuum step lies 0.21 ± 0.05 V from that of the stack with no layer, for an unknown cause. So the zero of these shifts is unsure by about that much, and those from the blank were mostly more negative than the measured ones. This layer's mean shift is negative from the blank and positive from the stack with no layer, so the calculation doesn't show which way it moves a threshold.", "threshold_shift_of_all_cells_V": {"mean": -0.189, "standard_error": 0.075, "cells": 126, "mean_from_the_stack_with_no_layer": 0.023}, "r2SCAN": {"vacuum_step_hafnia_less_silica_eV": -0.927, "slab_gap_eV": 2.807, "highest_filled_state_shares": {"O": 0.95, "Si": 0.0, "Hf": 0.04, "W": 0.0}, "lowest_empty_state_shares": {"O": 0.4, "Si": 0.01, "Hf": 0.08, "W": 0.51}, "threshold_shift_V": 0.12, "largest_force_left_eV_per_angstrom": 0.094, "dopants": {"W": {"effective_coordination_number": 4.43, "oxygen_bond_angstrom": 1.828, "share_of_its_oxygens_on_Si": 0.37, "share_of_its_oxygens_on_Hf": 0.53}}, "Si_O_Si_bridges": 43, "oxygens_on_one_Si": 10, "O_O_bonds": 0}, "HSE06_on_that_structure": {"vacuum_step_hafnia_less_silica_eV": -1.022, "slab_gap_eV": 3.86}, "structure_from_the_learned_potentials": {"cell_angstrom": [10.5, 10.5, 29.0], "elements": "O Si Si O O Si Si O O Si O O Si O O O O O Si O O O O O O O O O Si O O Si O O O Si Si O O O Si O O O Si O O Si O O Si Si Si O Si O O O O Si O O Si Si Si O Si Si O O O O Hf Hf O Hf Hf O O O Hf Hf O O O O O O O O O O Hf O O O Hf Hf Hf O O O O O O Hf O Hf O O O O O O O O O Hf Hf Hf O O O Hf O O O Hf O O Hf Hf Hf O O Hf O O Hf O O Hf O Hf W O W W O O O O O W O O O O O O", "tags": "1000101111101001001100001010101011101111000010000101110001101010001001101211121122121222121222211212211122211212112222212111111212112122221111221111111111111111", "positions_angstrom": [[9.881, 10.228, 10.263], [2.773, 7.508, 6.198], [5.548, 6.995, 7.002], [3.584, 1.217, 7.943], [3.275, 1.842, 10.458], [3.217, 6.475, 8.708], [0.571, 4.564, 11.746], [3.86, 2.907, 12.902], [4.848, 10.161, 9.715], [6.177, 9.954, 10.64], [8.557, 2.501, 9.194], [2.497, 7.604, 7.798], [3.432, 3.204, 11.356], [8.548, 8.969, 6.04], [0.393, 4.509, 6.777], [9.07, 7.848, 14.584], [6.854, 7.806, 7.514], [10.115, 5.268, 9.14], [4.326, 1.203, 9.405], [1.615, 8.067, 12.383], [9.142, 8.653, 8.61], [6.147, 5.694, 6.241], [2.276, 0.732, 5.811], [8.913, 0.657, 7.577], [1.956, 3.856, 11.339], [10.33, 0.14, 5.433], [9.511, 8.301, 11.986], [8.212, 4.478, 7.484], [8.708, 9.518, 11.222], [4.796, 1.503, 5.661], [9.739, 3.797, 11.2], [2.027, 4.667, 6.73], [2.954, 6.785, 10.277], [7.225, 8.718, 10.92], [5.659, 2.124, 9.797], [0.05, 9.358, 9.031], [5.812, 3.75, 9.711], [10.092, 0.566, 16.287], [5.797, 0.093, 12.076], [6.775, 6.497, 16.218], [6.69, 4.342, 6.941], [7.545, 0.778, 5.317], [4.416, 7.71, 6.046], [2.776, 3.269, 6.321], [6.989, 0.41, 13.16], [5.593, 3.934, 8.084], [2.401, 5.958, 5.763], [9.656, 5.201, 7.592], [9.346, 6.672, 6.981], [8.384, 0.095, 12.409], [8.824, 0.057, 6.045], [0.562, 3.978, 14.786], [1.558, 7.328, 10.928], [0.979, 8.312, 9.811], [1.202, 10.078, 6.138], [2.55, 5.073, 8.219], [4.798, 6.534, 8.362], [0.604, 6.084, 11.262], [4.55, 4.213, 10.64], [6.364, 1.635, 6.074], [7.265, 4.415, 10.143], [6.475, 1.238, 7.656], [8.856, 3.971, 9.862], [3.366, 1.736, 6.428], [7.773, 1.135, 8.64], [0.888, 9.844, 7.729], [6.276, 2.432, 14.879], [8.456, 7.984, 7.306], [6.737, 3.186, 5.829], [0.417, 4.653, 13.342], [7.399, 0.269, 9.899], [1.851, 8.677, 5.545], [4.522, 1.372, 19.768], [4.73, 2.161, 23.257], [6.724, 10.101, 14.518], [5.967, 10.421, 16.357], [1.172, 3.74, 19.396], [2.979, 1.013, 23.681], [1.256, 5.656, 18.317], [9.968, 4.89, 20.045], [2.977, 10.079, 22.154], [6.483, 10.077, 22.152], [1.061, 7.732, 14.989], [4.73, 3.414, 21.676], [7.13, 1.927, 16.15], [6.482, 8.704, 23.622], [9.98, 8.704, 23.634], [8.241, 8.666, 21.671], [2.27, 7.746, 17.152], [2.978, 6.266, 23.683], [8.432, 0.919, 18.457], [4.73, 0.69, 21.866], [9.978, 4.824, 22.158], [8.23, 5.942, 21.863], [6.481, 1.012, 23.68], [1.184, 5.193, 15.714], [8.156, 2.324, 19.802], [4.73, 7.412, 23.254], [0.98, 9.77, 16.083], [1.222, 8.666, 21.671], [8.232, 3.416, 21.674], [10.341, 2.141, 19.956], [6.192, 2.368, 19.743], [3.085, 10.209, 20.043], [1.229, 0.693, 21.865], [2.976, 4.825, 22.161], [4.728, 5.939, 21.868], [1.165, 0.608, 19.594], [6.492, 10.127, 20.069], [6.481, 3.454, 23.628], [1.734, 10.184, 17.912], [8.232, 0.693, 21.862], [10.307, 8.284, 17.087], [2.624, 2.184, 19.503], [1.229, 3.415, 21.678], [2.976, 8.705, 23.622], [6.48, 6.264, 23.681], [8.232, 2.16, 23.256], [6.48, 4.826, 22.158], [8.437, 5.555, 19.015], [4.731, 8.664, 21.671], [2.566, 0.642, 12.858], [3.0, 4.804, 20.038], [3.584, 9.122, 18.114], [6.576, 5.268, 19.913], [4.323, 7.572, 19.079], [0.518, 2.998, 17.669], [8.231, 7.412, 23.254], [5.904, 4.024, 14.938], [9.976, 3.452, 23.632], [8.145, 9.502, 19.26], [8.417, 7.736, 16.477], [1.226, 7.413, 23.255], [1.726, 2.817, 14.65], [9.977, 6.26, 23.683], [9.98, 10.074, 22.156], [9.98, 1.009, 23.683], [1.227, 5.94, 21.867], [4.642, 5.752, 19.5], [8.297, 3.629, 18.29], [9.441, 5.999, 17.118], [9.306, 2.262, 16.88], [2.98, 3.455, 23.633], [1.229, 2.159, 23.26], [3.037, 1.606, 14.164], [4.202, 6.286, 14.989], [0.869, 6.592, 16.888], [5.348, 5.468, 15.93], [4.696, 8.966, 16.488], [4.645, 5.046, 17.535], [7.488, 9.392, 17.182], [6.937, 2.027, 13.47], [8.145, 7.519, 18.738], [0.095, 8.342, 13.519], [2.594, 0.362, 15.447], [10.01, 9.951, 20.023], [9.667, 3.391, 15.276], [0.283, 10.003, 13.956], [4.852, 1.58, 15.05], [4.723, 0.472, 18.022]]}, "structure_after_r2SCAN": {"cell_angstrom": [10.5, 10.5, 29.0], "elements": "O Si Si O O Si Si O O Si O O Si O O O O O Si O O O O O O O O O Si O O Si O O O Si Si O O O Si O O O Si O O Si O O Si Si Si O Si O O O O Si O O Si Si Si O Si Si O O O O Hf Hf O Hf Hf O O O Hf Hf O O O O O O O O O O Hf O O O Hf Hf Hf O O O O O O Hf O Hf O O O O O O O O O Hf Hf Hf O O O Hf O O O Hf O O Hf Hf Hf O O Hf O O Hf O O Hf O Hf W O W W O O O O O W O O O O O O", "tags": "1000101111101001001100001010101011101111000010000101110001101010001001101211121122121222121222211212211122211212112222212111111212112122221111221111111111111111", "positions_angstrom": [[9.904, 10.235, 10.266], [2.773, 7.508, 6.198], [5.548, 6.995, 7.002], [3.584, 1.217, 7.943], [3.284, 1.906, 10.465], [3.217, 6.475, 8.708], [0.598, 4.603, 11.778], [3.985, 3.015, 12.887], [4.874, 10.216, 9.859], [6.239, 10.072, 10.764], [8.583, 2.503, 9.2], [2.497, 7.604, 7.798], [3.473, 3.27, 11.36], [8.548, 8.969, 6.04], [0.393, 4.509, 6.777], [9.357, 7.928, 14.732], [6.854, 7.806, 7.514], [10.115, 5.268, 9.14], [4.329, 1.228, 9.429], [1.739, 8.085, 12.391], [9.142, 8.653, 8.61], [6.147, 5.694, 6.241], [2.276, 0.732, 5.811], [8.913, 0.657, 7.577], [1.995, 3.913, 11.379], [10.33, 0.14, 5.433], [9.638, 8.411, 12.134], [8.212, 4.478, 7.484], [8.814, 9.575, 11.344], [4.796, 1.503, 5.661], [9.774, 3.825, 11.218], [2.027, 4.667, 6.73], [2.956, 6.781, 10.275], [7.296, 8.841, 11.092], [5.668, 2.153, 9.796], [0.05, 9.358, 9.031], [5.831, 3.774, 9.708], [10.391, 0.677, 16.382], [5.945, 0.305, 12.177], [7.043, 6.702, 16.295], [6.69, 4.342, 6.941], [7.545, 0.778, 5.317], [4.416, 7.71, 6.046], [2.776, 3.269, 6.321], [7.175, 0.582, 13.236], [5.593, 3.934, 8.084], [2.401, 5.958, 5.763], [9.656, 5.201, 7.592], [9.346, 6.672, 6.981], [8.539, 0.246, 12.442], [8.824, 0.057, 6.045], [0.774, 4.109, 14.837], [1.579, 7.347, 10.943], [0.982, 8.318, 9.822], [1.202, 10.078, 6.138], [2.55, 5.073, 8.219], [4.798, 6.534, 8.362], [0.599, 6.124, 11.286], [4.568, 4.267, 10.606], [6.364, 1.635, 6.074], [7.291, 4.422, 10.138], [6.475, 1.238, 7.656], [8.886, 3.975, 9.877], [3.366, 1.736, 6.428], [7.773, 1.135, 8.64], [0.888, 9.844, 7.729], [6.525, 2.574, 15.003], [8.456, 7.984, 7.306], [6.737, 3.186, 5.829], [0.475, 4.696, 13.378], [7.409, 0.302, 9.9], [1.851, 8.677, 5.545], [4.905, 1.496, 19.877], [5.118, 2.323, 23.384], [6.939, 10.254, 14.592], [6.302, 10.543, 16.472], [1.553, 3.866, 19.525], [3.367, 1.175, 23.808], [1.62, 5.727, 18.342], [10.374, 5.06, 20.168], [3.364, 10.241, 22.28], [6.87, 10.239, 22.279], [1.374, 7.921, 15.059], [5.117, 3.576, 21.802], [7.37, 2.032, 16.27], [6.87, 8.866, 23.749], [10.368, 8.865, 23.76], [8.628, 8.828, 21.797], [2.601, 7.856, 17.233], [3.365, 6.427, 23.809], [8.811, 1.05, 18.589], [5.118, 0.852, 21.993], [10.365, 4.986, 22.285], [8.617, 6.104, 21.989], [6.868, 1.174, 23.807], [1.414, 5.358, 15.705], [8.525, 2.429, 19.966], [5.117, 7.574, 23.381], [1.29, 9.903, 16.169], [1.609, 8.828, 21.797], [8.62, 3.578, 21.8], [10.722, 2.29, 20.118], [6.563, 2.505, 19.883], [3.448, 10.346, 20.155], [1.616, 0.855, 21.992], [3.364, 4.987, 22.287], [5.116, 6.101, 21.994], [1.54, 0.749, 19.701], [6.883, 10.294, 20.192], [6.869, 3.616, 23.755], [2.059, 10.302, 18.01], [8.619, 0.855, 21.988], [10.639, 8.394, 17.199], [3.008, 2.325, 19.627], [1.616, 3.577, 21.805], [3.363, 8.867, 23.748], [6.867, 6.426, 23.807], [8.619, 2.322, 23.382], [6.867, 4.988, 22.284], [8.81, 5.678, 19.169], [5.118, 8.826, 21.797], [2.779, 0.73, 12.957], [3.363, 4.978, 20.162], [3.911, 9.246, 18.214], [6.949, 5.418, 20.054], [4.684, 7.722, 19.194], [0.883, 3.04, 17.818], [8.619, 7.574, 23.38], [6.209, 4.176, 15.094], [10.363, 3.614, 23.758], [8.523, 9.632, 19.391], [8.721, 7.846, 16.633], [1.614, 7.575, 23.381], [1.948, 2.96, 14.702], [10.364, 6.422, 23.809], [10.367, 10.236, 22.282], [10.367, 1.171, 23.81], [1.615, 6.102, 21.993], [5.012, 5.915, 19.653], [8.674, 3.751, 18.467], [9.761, 6.117, 17.259], [9.658, 2.38, 17.04], [3.367, 3.616, 23.76], [1.616, 2.321, 23.387], [3.266, 1.745, 14.216], [4.417, 6.398, 15.174], [1.189, 6.715, 16.963], [5.637, 5.628, 16.06], [5.006, 9.097, 16.592], [5.03, 5.192, 17.698], [7.822, 9.529, 17.305], [7.188, 2.187, 13.586], [8.486, 7.652, 18.866], [0.311, 8.45, 13.622], [2.853, 0.522, 15.533], [10.388, 10.1, 20.144], [9.92, 3.535, 15.445], [0.487, 10.122, 14.015], [5.071, 1.777, 15.106], [5.078, 0.599, 18.13]]}, "run_times": ["melt and quench of 2 cells with the learned potential PET-MAD, 64 runs (160 atoms): 2,167 to 4,503 s each on 4 vCPUs (AMD EPYC, Intel Xeon).", "r²SCAN relaxation, 128 runs (160 atoms): 120 to 863 s each on 16 vCPUs (AMD EPYC, Intel Xeon).", "HSE06 single point, 4 runs (160 atoms): 440 to 1,287 s each on 16 vCPUs (AMD EPYC, Intel Xeon)."]}